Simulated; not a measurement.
{"formula": "Mn2Ni2IrPtAl2", "space_group": "P-4m2", "property": "plasma frequency and Fermi velocity", "method": {"name": "r²SCAN", "program": "The DFT code and BoltzTraP2 26.3.1", "known_error": "In our tests on 28 metals, its plasma frequencies missed the measured ones by 13% in the median and were mostly too high, most of all in the magnets Fe and FeSn, at 1.7 and 2.6 times the measured."}, "notes": ["BoltzTraP2 interpolated the bands from 450 irreducible k-points. The sums over the Fermi surface are at 300 K, without spin–orbit coupling. The plasma frequency is Drude's, unscreened. All electrons are taken to have one mean free path λ, which isn't calculated. Correlations that make electrons heavier are left out.", "These are the figures of the magnetic order that is given, and can change much with that order.", "The remaining notes are on the crystal's structure and ground state.", "r²SCAN can give a metal moments that are too large, or that the real one lacks, and can choose the wrong order."], "values": {"plasma_frequency_eV": 5.44, "rms_fermi_velocity_1e5_m_per_s": 5.83, "resistivity_times_mean_free_path_1e-16_ohm_m2": 11.2, "lowest_plasma_frequency_eV": 5.39, "highest_plasma_frequency_eV": 5.53, "resistivity_times_mean_free_path_along_best_axis_1e-16_ohm_m2": 10.7, "resistivity_times_mean_free_path_along_worst_axis_1e-16_ohm_m2": 11.5, "spin_polarisation_of_current_percent": 59}, "structure": {"cell": {"a": 4.189, "c": 6.043}, "sites": [["Mn", "2g", 0, 0.5, 0.2483], ["Ni", "1a", 0, 0, 0], ["Ni", "1c", 0.5, 0.5, 0.5], ["Ir", "1b", 0.5, 0.5, 0], ["Pt", "1d", 0, 0, 0.5], ["Al", "2g", 0, 0.5, 0.7539]], "relaxed_in": "r²SCAN", "starting_structure": "a calculated one from the Open Quantum Materials Database"}, "ground_state": {"method": "r²SCAN", "program": "dft", "energy_above_hull_meV_per_atom": 26, "magnetic_order": "ferromagnetic"}, "notes_on_the_results": {"notes": ["The plasma frequency is 5.39 eV in the ab plane and 5.53 along c, with a root mean square of 5.44.", "The resistivity times λ is 11.5 × 10⁻¹⁶ Ω m² in the ab plane and 10.7 along c, with a harmonic mean of 11.2.", "The mean plasma frequency is 4.85 eV for the majority spin and 2.46 eV for the minority spin, which add in squares. In these sums the two spins have 0.16 and 0.28 states per eV and atom, with root-mean-square velocities of 8.55 and 3.32 × 10⁵ m/s. With one relaxation time, the current's spin polarisation is 59%, in favour of the majority spin."]}, "run_times": {"this_property": ["r²SCAN single point with band energies, 5 runs (8 atoms, 810 k-points, spin-polarised): from 15 s (bands at 75 k-points) to 32 s (bands at 320 k-points) on 16 vCPUs (AMD EPYC), summing to 2.0 min.", "BoltzTraP2, band interpolation and Boltzmann transport, 3 runs (8 atoms, 13 bands): from 21 s (75 irreducible k-points) to 27 s (189 irreducible k-points) on 4 vCPUs (AMD EPYC), summing to 72 s.", "Together these used 38 vCPU-minutes."]}}